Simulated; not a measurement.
{"formula": "Cu3TeS4", "space_group": "Pmn2_1", "property": "relaxed structure and formation energy", "method": {"name": "r²SCAN", "program": "dft", "known_error": "On compounds other than oxides and halides in our tests, it missed measured formation enthalpies by 0.06 eV per atom and volumes by 1.6% on average. Its competing phases and elements may have used any of our builds. Put on one zero, their energies agreed within 0.13 meV per atom in nine of ten, but about one magnetic run in fifty ended in another state."}, "notes": ["A learned potential took the relaxation's first steps, and DFT finished it. No distortion of lower symmetry was looked for, except any that an order of spins or orbitals brings, so the crystal may be unstable against one.", "The values with spin–orbit coupling rest on a further run, with no atom moved. All the others leave it out.", "The hull is built from a list of measured and predicted phases of these elements, in the same method. Most of those were relaxed by a learned potential and then loosely by DFT, which in a few left the potential's cell as it was.", "In our tests the cohesive energies of 22 transition metals missed by 0.4 eV per atom on average, and a compound carries its elements' errors in proportion.", "The states at the Fermi level are averaged over about 0.1 eV.", "A label such as Cu1 counts that element's sites, in the structure's order.", "The formation energy is relative to fcc Cu, trigonal Te and orthorhombic S₈.", "Our list of phases has no other structure of this formula, so none was compared."], "structure": {"cell": {"a": 7.532, "b": 6.486, "c": 6.48}, "sites": [["Cu", "2a", 0, 0.1762, 0], ["Cu", "4b", 0.2494, 0.6688, 0.0035], ["Te", "2a", 0, 0.8304, 0.5068], ["S", "2a", 0, 0.1942, 0.6497], ["S", "2a", 0, 0.841, 0.0829], ["S", "4b", 0.2269, 0.3516, 0.1549]], "relaxed_in": "r²SCAN", "before_relaxation": {"source": "a calculated one from the Alexandria database", "space_group": "Pmn2_1", "cell": {"a": 7.642, "b": 6.572, "c": 6.452}, "sites": [["Cu", "2a", 0, 0.1749, 0], ["Cu", "4b", 0.2495, 0.6697, 0.0026], ["Te", "2a", 0, 0.8306, 0.5047], ["S", "2a", 0, 0.1964, 0.6464], ["S", "2a", 0, 0.8401, 0.087], ["S", "4b", 0.2259, 0.3519, 0.1506]]}}, "values": {"formation_energy_eV_per_atom": -0.145, "energy_above_hull_meV_per_atom": 75, "cohesive_energy_eV_per_atom": 3.37, "band_gap_eV": 0.0, "states_at_fermi_level_per_eV_per_atom": 0.69, "unenhanced_sommerfeld_coefficient_mJ_per_K2_per_mol_of_atoms": 1.62, "density_g_per_cm3": 4.68, "volume_Å3_per_atom": 19.79, "magnetic_order": "none", "formation_energy_with_spin_orbit_eV_per_atom": -0.142, "band_gap_with_spin_orbit_eV": 0.0, "states_at_fermi_level_with_spin_orbit_per_eV_per_atom": 0.69, "dimensions_of_bonding": 3, "is_polar": true, "nearest_neighbours_Å": {"Cu–S": 2.24, "Te–S": 2.53}, "neighbours": {"Cu1": "4 S (1 at 2.24, 1 at 2.27 and 2 at 2.28 Å) [CuS₄ tetrahedron, angles 97 to 114°]", "Cu2": "4 S (1 at 2.25, 1 at 2.27 and 2 at 2.29 Å) [CuS₄ tetrahedron, angles 103 to 114°]", "Te": "4 S (1 at 2.53, 2 at 2.56 and 1 at 2.75 Å) [TeS₄ tetrahedron]", "S1": "3 Cu (1 at 2.27 and 2 at 2.29 Å) and 1 Te at 2.53 Å", "S2": "3 Cu (1 at 2.24 and 2 at 2.25 Å) and 1 Te at 2.75 Å", "S3": "3 Cu (1 at 2.27, 1 at 2.28 and 1 at 2.29 Å) and 1 Te at 2.56 Å"}, "shortest_distances_of_other_pairs_Å": {"Cu–Cu": 3.71}, "lowest_mixture_of_other_formulas": [{"formula": "CuS", "space_group": "R-3m", "share_of_atoms": 0.75, "formation_energy_eV_per_atom": -0.293, "structure_is_from": "our own calculations"}, {"formula": "S", "share_of_atoms": 0.125}, {"formula": "Te", "share_of_atoms": 0.125}], "energy_above_that_mixture_meV_per_atom": 75}, "notes_on_the_results": {"notes": ["Through its 4 S, each Cu shares corners with 8 Cu (Cu–S–Cu 108 to 118°) and 4 Te. Through its 4 S, Te shares corners with 12 Cu.", "The CuS in the mixture lies 8 meV per atom below a measured form, which is in space group P6_3/mmc (COD 9009723).", "No lower state came from starting with parallel or opposed spins."]}, "run_times": {"relaxation_and_ground_state": ["The learned potential PET-MAD, first guess at the structure, which DFT may not use (16 atoms): 11 s on 4 vCPUs (AMD EPYC).", "r²SCAN single point, 2 runs (16 atoms): 24 s (96 k-points, light settings) and 35 s (36 k-points, spin-polarised) on 4 vCPUs (Intel Xeon).", "r²SCAN single point, 10 runs: from 9 s to 64 s (both of those: 16 atoms, 96 k-points, spin-polarised, light settings) on 16 vCPUs, summing to 4.6 min.", "r²SCAN relaxation (16 atoms, 120 k-points, 7 steps): 42 s on 16 vCPUs (Intel Xeon).", "r²SCAN single point with band energies (16 atoms, 150 k-points, bands at 142 k-points): 20 s on 16 vCPUs (AMD EPYC).", "r²SCAN single point with density of states (16 atoms, 64 k-points, 512-point k-mesh for the density of states): 38 s on 16 vCPUs (Intel Xeon).", "r²SCAN+SOC single point with density of states (16 atoms, 64 k-points, 512-point k-mesh for the density of states): 50 s on 16 vCPUs (AMD EPYC).", "Together these used 2.0 vCPU-hours."]}}